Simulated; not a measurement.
{"step": "CH3CH2CH2* → CH3CHCH2* + H*", "face": "NiAl(100)", "about": "Part of a network of reactions for the thermal atomic layer deposition of NiAl on itself. The slab was cut from the crystal at rev-vdW-DF2's lattice (a = 2.881 Å), and is 8.6 Å thick, with its lowest 57% of atoms held and Al outermost. In rev-vdW-DF2 its surface energy is 26% above that of the lowest face that was tried, (110), at chemical potentials midway between those of the film's equilibria with its two neighbouring solids. In rev-vdW-DF2's tests of this slab with Cl, CO and an adatom, a finer k-mesh than the energies' moved an energy of adsorption by up to 0.02 eV (1.4%), a wider cell (where the site was the same) by 0.007 eV (0.4%), and more held layers by 0.03 eV (1.9%), where the percentages are of those energies' mean size.", "method": "Plane-wave PAW DFT in our DFT code. rev-vdW-DF2 made the structures and vibrations, from starts that learned potentials proposed, and r²SCAN+rVV10, optB88-vdW and RPBE are single points on those structures. optB88-vdW is close kin to rev-vdW-DF2, so their agreement shows little, and RPBE has no dispersion, so it binds large fragments too weakly. A star marks what is adsorbed. Each fragment is alone in its cell on a clean face, where a film that grows is crowded and rough. Energies are electronic, with no zero-point energy unless they say so. The slab is Al48Ni36, with its lowest 48 atoms held, in a cell of 1.00 nm² by 27.5 Å, with a dipole correction. Its k-mesh is 2×2 shifted for structures and 3×3 shifted for energies, which are extrapolated from a Gaussian smearing of 0.2 eV. Each energy had a search for lower electronic states. rev-vdW-DF2's also tested for a magnet, and the other methods have spin only where it found one. Wavenumbers are with the slab held still, so by the reduced mass the stretch of a bond to one of its atoms is too low, by up to about half where that atom is much the lighter. Reactants and products are each at their lowest found, and apart, from runs that aren't among those timed here. Atoms count as bonded within 1.22 times the sum of their covalent radii plus 0.1 Å, and hollows of different stacking aren't told apart.", "search": "The learned potential PET-MAD began 18 scans and 40 guesses with the bonds half made, and refined the lowest, which it also tried at 24 other places. Another learned potential climbed from 32 copies of the lowest tops. DFT tried 2 of the lowest paths, and a lower one may exist. Moves between sites and conformers are taken to be faster than the step. One calculator jumped between all these structures, which is the likely cause of any warning on its trajectory's energy.", "known_errors": ["Against 15 barriers of small molecules on Ru, Rh, Ir and NiAl, derived from measurements (three are those of functionals that match molecular beams, one of them RPBE), the mean absolute error was 0.41 eV (46% of the mean size) in rev-vdW-DF2, 0.50 (55%) in r²SCAN+rVV10, 0.35 (39%) in optB88-vdW and 0.16 (18%) in RPBE. On average rev-vdW-DF2 put the 7 from the gas 0.56 eV (77%) too low, the 5 splittings on the surface 0.29 eV (31%) too low and the 3 recombinations 0.28 eV (22%) too high. In rev-vdW-DF2, 29 differences between them of over 0.2 eV (0.87 on average) were 58% off, and 86% had the right sign. So rev-vdW-DF2 missed our pass mark (0.2 eV and 25%, with differences under 50% off and 85% right in sign). RPBE met it. Trends between faces are barely tested. No measured case had a halogen, a precursor or a large ligand, or was on Mo or a silicide.", "A random 162 steps were searched again on PET-MAD alone, about three times as hard and from another seed. In rev-vdW-DF2 its top was over 0.1 eV lower (about 14% of a typical barrier) in 24, and that much higher in 11. Only 10 of the lower ones were converged saddles that lead to the products, and those were at most 0.5 eV lower.", "As a test of the program alone, VASP made r²SCAN+rVV10 single points on the same structures for 1099 steps of smaller fragments without spin. Its barriers differed from our DFT code's by a mean 0.004 eV (0.6% of their mean size), and by at most 0.03."], "outcome": "The top is a saddle that was converged on DFT's forces, with a negative curvature along its mode. DFT relaxations from its two sides gave the structures before and after it. Those could stop at 0.05 eV/Å, so either may be a shelf and no true minimum.", "top_above_the_reactants_eV": {"rev-vdW-DF2": 0.91, "r²SCAN+rVV10": 0.96, "optB88-vdW": 0.9, "RPBE": 1.05, "range": "0.15 eV, 16% of their mean size (0.06 eV without RPBE)"}, "reaction_energy_eV": {"rev-vdW-DF2": -0.37, "r²SCAN+rVV10": -0.35, "optB88-vdW": -0.43, "RPBE": -0.16, "range": "0.27 eV, 82% of their mean size (0.08 eV without RPBE)", "signs": "agree"}, "rates": {"about": "By transition-state theory, at kT/h over the highest in free energy of the top and the two sides, with no tunnelling, diffusion or count of equivalent paths. Where two fragments meet, a constant is per site, and is to be multiplied by both coverages. The adsorbate's atoms vibrate harmonically on a rigid slab, with imaginary modes and those under 50 cm⁻¹ raised to that, which understates the entropy of what is loosely bound.", "°C": [200, 300, 400], "forward": {"rev-vdW-DF2_zero_point_change_to_the_top_eV": -0.16, "rev-vdW-DF2_prefactor_over_the_top_at_300_°C_per_s": "4.6e+12", "log10_rate_constant_per_s": {"rev-vdW-DF2": [4.6, 6.0, 7.1], "r²SCAN+rVV10": [4.0, 5.5, 6.7], "optB88-vdW": [4.6, 6.1, 7.2], "RPBE": [3.1, 4.8, 6.1], "range": [1.5, 1.3, 1.1], "range_without_RPBE": [0.6, 0.6, 0.5]}}, "backward": {"rev-vdW-DF2_zero_point_change_to_the_top_eV": -0.01, "rev-vdW-DF2_prefactor_over_the_top_at_300_°C_per_s": "1.9e+13", "log10_rate_constant_per_s": {"rev-vdW-DF2": [-0.3, 2.1, 3.8], "r²SCAN+rVV10": [-0.7, 1.8, 3.5], "optB88-vdW": [-0.8, 1.7, 3.4], "RPBE": [0.4, 2.7, 4.3], "range": [1.2, 1.0, 0.9], "range_without_RPBE": [0.5, 0.4, 0.4]}}}, "in_rev-vdW-DF2": {"apart": {"CH3CH2CH2*": "C to 1 Al", "CH3CHCH2*": "C to 1 Al (×2)", "H*": "H to 1 Al"}, "along_the_path": {"before": {"eV_against_the_top_on_the_structures_mesh": -0.86, "parting_C4–H6_Å": 1.14, "bonded": "C to 1 Al"}, "top": {"eV_against_the_top_on_the_structures_mesh": 0.0, "parting_C4–H6_Å": 2.02, "bonded": "C to 1 Al; H to 1 Al"}, "after": {"eV_against_the_top_on_the_structures_mesh": -0.1, "parting_C4–H6_Å": 2.85, "bonded": "C to 1 Al; H to 1 Al"}}, "at_the_top": {"bonds_to_the_slab_Å": {"C1–Al(s)": [2.22], "H6–Al(s)": [1.63]}, "own_bonds_Å": {"C1–C4": 1.39, "C4–C7": 1.49}, "bader_charge_e": -0.88, "bader_charges_e": {"C1": -0.44, "C4": 0.01, "C7": 0.02}, "work_function_eV": {"clean": 4.22, "with_it": 3.64}, "largest_move_of_a_slab_atom_Å": 0.11, "wavenumbers_cm-1": "256i 65 96 128 136 176 305 348 415 549 671 810 866 935 941 996 1149 1225 1333 1366 1408 1423 1475 1668 2888 2938 2965 3030 3051 3077", "structure_Å": "C1 0.00 0.00 2.32; H2 0.37 -1.03 2.40; H3 -1.09 0.10 2.36; C4 0.76 0.98 2.96; H5 0.27 1.92 3.23; H6 1.58 2.33 1.70; C7 2.11 0.70 3.51; H8 2.70 0.09 2.81; H9 2.00 0.11 4.44; H10 2.67 1.62 3.74; Al(s) 0.09 0.09 0.11; Al(s) 1.70 2.53 0.09"}}, "run_times": ["a search for a fragment's poses with the learned potential PET-MAD (94 atoms): 715 s on 16 vCPUs (Intel Xeon).", "a search for a step's saddles with the learned potential PET-MAD (94 atoms): 489 s on 16 vCPUs (Intel Xeon).", "rev-vdW-DF2 search for a saddle and its ends in our DFT code, with the learned potential PET-MAD choosing the steps (94 atoms): 542 s on 16 vCPUs (AMD EPYC).", "rev-vdW-DF2 relaxation of a slab in our DFT code (84 atoms): 53 s on 16 vCPUs (Intel Xeon).", "rev-vdW-DF2 single point on a slab in our DFT code, with a search for lower electronic states, 3 runs (84 to 94 atoms): 37 to 497 s each on 16 vCPUs (AMD EPYC, Intel Xeon).", "r²SCAN+rVV10 single point on a slab in our DFT code, with a search for lower electronic states, 2 runs (84 to 94 atoms): 130 to 143 s each on 16 vCPUs (AMD EPYC).", "optB88-vdW single point on a slab in our DFT code, with a search for lower electronic states, 2 runs (84 to 94 atoms): 73 to 103 s each on 16 vCPUs (Intel Xeon).", "RPBE single point on a slab in our DFT code, with a search for lower electronic states, 2 runs (84 to 94 atoms): 44 to 65 s each on 16 vCPUs (AMD EPYC, Intel Xeon).", "searches for saddles and their ends with a learned potential, and not DFT (94 atoms): 16 s on one shared H100.", "rev-vdW-DF2 force constants of an adsorbate by finite differences in our DFT code, 2 runs (94 atoms): 398 to 502 s each on 16 vCPUs (AMD EPYC, Intel Xeon)."]}